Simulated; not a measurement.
{"formula": "PtAu2Sn3", "space_group": "R-3c", "property": "Mössbauer parameters", "of": {"nucleus": "197Au"}, "method": {"name": "r²SCAN", "program": "dft", "known_error": "Those of linear gold(I) were 11 to 38% too small, and those of square-planar gold(III) up to 1.9 mm/s off, most of all where the measured one is near zero."}, "notes": ["Spin–orbit coupling is left out, which can move the gradients at and beside Pt, Au and Sn. In our tests it moved some heavy elements' by next to nothing, and Bi's in Bi₂Se₃ by over half.", "The line was fitted to shifts from −1.47 to +2.45 mm/s, so one outside that range may be further off."], "values": {"sites": {"Au": {"isomer_shift_mm_per_s": null, "quadrupole_splitting_mm_per_s": -1.8, "Vzz_1e21_V_per_m2": -17.0, "asymmetry": 0, "Vzz_axis": "along c (along its bonds to Au and Pt)"}}}, "structure": {"cell": {"a": 7.343, "c": 16.856}, "sites": [["Pt", "6b", 0, 0, 0], ["Au", "12c", 0, 0, 0.1687], ["Sn", "18e", 0.3447, 0, 0.25]], "relaxed_in": "r²SCAN", "starting_structure": "a calculated one from the Alexandria database"}, "ground_state": {"method": "r²SCAN", "program": "dft", "energy_above_hull_meV_per_atom": 19, "magnetic_order": "none"}, "notes_on_the_results": {"notes": ["The parameters are for atoms at rest. Velocities are for the γ ray of 77.3 keV. The splitting has the sign of eQVzz, for the ground level's tabulated quadrupole moment Q of +547 mb (Stone, IAEA, INDC(NDS)-0833, 2021).", "At Au the isomer shift comes out as +2.61 mm/s.", "By Löwdin's projections in the DFT code, Au's d orbitals hold 9.61 electrons, and dxy + dx²−y² − (dxz + dyz)/2 − dz² is 0.00, with z along the axis of Vzz. These counts move charge from anions to cations, so they compare only between sites with like neighbours, and to about 0.03 electron. A positive imbalance makes Vzz more positive, but uneven p orbitals, which aren't counted, often outweigh it.", "The isomer shift is against a source in Pt, from the density at the nucleus by a straight line that is fitted to the measured shifts of 12 sites. It misses those by nearly a fifth of their range, so the shift isn't given as a value."]}, "run_times": {"this_property": ["r²SCAN single point with electric field gradients (12 atoms, 9×9×9 k-mesh): 76 s on 4 vCPUs (Intel Xeon).", "r²SCAN single point with electric field gradients on a coarser k-mesh as a check (12 atoms, 7×7×7 k-mesh): 66 s on 4 vCPUs (Intel Xeon).", "r²SCAN single point (12 atoms, 7×7×7 k-mesh): 29 s on 4 vCPUs (Intel Xeon).", "Together these used 11 vCPU-minutes."]}}